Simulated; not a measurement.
{"step": "MoH2Cp2* → MoHCp2* + H*", "abbreviations": {"Cp": "cyclopentadienyl, C5H5"}, "face": "Mo(111)", "about": "Part of a network of reactions for the thermal atomic layer deposition of Mo on itself. The slab was cut from the crystal at rev-vdW-DF2's lattice (a = 3.149 Å), and is 9.7 Å thick, with its lowest 50% of atoms held. In rev-vdW-DF2 its surface energy is 8% above that of the lowest face that was tried, (110). In rev-vdW-DF2's tests of this slab with Cl, CO and an adatom, a finer k-mesh than the energies' moved an energy of adsorption by up to 0.03 eV (1.5%), a wider cell (where the site was the same) by 0.010 eV (0.6%), and more held layers by 0.06 eV (3.7%), where the percentages are of those energies' mean size.", "method": "Plane-wave PAW DFT in our DFT code. rev-vdW-DF2 made the structures and vibrations, from starts that learned potentials proposed, and r²SCAN+rVV10, optB88-vdW and RPBE are single points on those structures. optB88-vdW is close kin to rev-vdW-DF2, so their agreement shows little, and RPBE has no dispersion, so it binds large fragments too weakly. A star marks what is adsorbed. Each fragment is alone in its cell on a clean face, where a film that grows is crowded and rough. Energies are electronic, with no zero-point energy unless they say so. The slab is Mo108, with its lowest 54 atoms held, in a cell of 1.55 nm² by 27.5 Å, with a dipole correction. Its k-mesh is 2×2 shifted for structures and 2×2 shifted for energies, which are extrapolated from a Gaussian smearing of 0.2 eV. Each energy had a search for lower electronic states. rev-vdW-DF2's also tested for a magnet, and the other methods have spin only where it found one. Wavenumbers are with the slab held still, so by the reduced mass the stretch of a bond to one of its atoms is too low, by up to about half where that atom is much the lighter. Reactants and products are each at their lowest found, and apart, from runs that aren't among those timed here. For a metal complex that any cycle doses, a whole silane, H2, O2, O3 and N2O, that is only among the forms in which it lands from the gas. Free molecules and solids were relaxed in rev-vdW-DF2 too, in cells and meshes of their own, and each method has one cutoff for them and the slab. Atoms count as bonded within 1.22 times the sum of their covalent radii plus 0.1 Å, and hollows of different stacking aren't told apart.", "search": "The learned potential PET-MAD began 18 scans and 40 guesses with the bonds half made, and refined the lowest, which it also tried at 24 other places. Another learned potential climbed from 32 copies of the lowest tops. A second search began from a low pose of MoH2Cp2* that DFT had relaxed. DFT tried 3 of the lowest paths, and a lower one may exist. Moves between sites and conformers are taken to be faster than the step. One calculator jumped between all these structures, which is the likely cause of any warning on its trajectory's energy.", "known_errors": ["Against 15 barriers of small molecules on Ru, Rh, Ir and NiAl, derived from measurements (three are those of functionals that match molecular beams, one of them RPBE), the mean absolute error was 0.41 eV (46% of the mean size) in rev-vdW-DF2, 0.50 (55%) in r²SCAN+rVV10, 0.35 (39%) in optB88-vdW and 0.16 (18%) in RPBE. On average rev-vdW-DF2 put the 7 from the gas 0.56 eV (77%) too low, the 5 splittings on the surface 0.29 eV (31%) too low and the 3 recombinations 0.28 eV (22%) too high. In rev-vdW-DF2, 29 differences between them of over 0.2 eV (0.87 on average) were 58% off, and 86% had the right sign. So rev-vdW-DF2 missed our pass mark (0.2 eV and 25%, with differences under 50% off and 85% right in sign). RPBE met it. Trends between faces are barely tested. No measured case had a halogen, a precursor or a large ligand, or was on Mo or a silicide.", "In all 26 whole reactions that were checked against tabulated enthalpies (of metal halides, carbonyls and RuO₄), all four methods put the way from the gaseous precursor to the film too far uphill, by a mean 1.6 to 1.9 eV a molecule (47% to 57% of the mean size). Their spread doesn't show this error, and how it's shared among the steps is unknown.", "A random 162 steps were searched again on PET-MAD alone, about three times as hard and from another seed. In rev-vdW-DF2 its top was over 0.1 eV lower (about 14% of a typical barrier) in 24, and that much higher in 11. Only 10 of the lower ones were converged saddles that lead to the products, and those were at most 0.5 eV lower.", "As a test of the program alone, VASP made r²SCAN+rVV10 single points on the same structures for 1099 steps of smaller fragments without spin. Its barriers differed from our DFT code's by a mean 0.004 eV (0.6% of their mean size), and by at most 0.03."], "outcome": "The top is a saddle that was converged on DFT's forces, with a negative curvature along its mode. DFT relaxations from its two sides gave the structures before and after it. Those could stop at 0.05 eV/Å, so either may be a shelf and no true minimum.", "top_above_the_reactants_eV": {"rev-vdW-DF2": 0.01, "r²SCAN+rVV10": 0.01, "optB88-vdW": 0.02, "RPBE": 0.01, "range": "0.01 eV, of values near zero (0.01 eV without RPBE)"}, "top_above_the_free_molecule_eV": {"rev-vdW-DF2": -5.23, "r²SCAN+rVV10": -5.75, "optB88-vdW": -5.0, "RPBE": -2.77, "range": "2.98 eV, 64% of their mean size (0.75 eV without RPBE)", "signs": "agree"}, "reaction_energy_eV": {"rev-vdW-DF2": 0.04, "r²SCAN+rVV10": -0.02, "optB88-vdW": -0.1, "RPBE": -0.24, "range": "0.28 eV, of values near zero (0.14 eV without RPBE)", "signs": "differ"}, "rates": {"about": "By transition-state theory, at kT/h over the highest in free energy of the top and the two sides, with no tunnelling, diffusion or count of equivalent paths. Where two fragments meet, a constant is per site, and is to be multiplied by both coverages. The adsorbate's atoms vibrate harmonically on a rigid slab, with imaginary modes and those under 50 cm⁻¹ raised to that, which understates the entropy of what is loosely bound.", "°C": [200, 300, 400], "forward": {"rev-vdW-DF2_zero_point_change_to_the_top_eV": -0.03, "rev-vdW-DF2_prefactor_over_the_top_at_300_°C_per_s": "7.6e+12", "log10_rate_constant_per_s": {"rev-vdW-DF2": [12.6, 12.9, 13.1], "r²SCAN+rVV10": [13.0, 13.1, 13.1], "optB88-vdW": [13.0, 13.0, 13.1], "RPBE": [13.0, 13.1, 13.1], "range": [0.4, 0.2, 0.0], "range_without_RPBE": [0.4, 0.2, 0.0]}}, "backward": {"rev-vdW-DF2_zero_point_change_to_the_top_eV": -0.1, "rev-vdW-DF2_prefactor_over_the_top_at_300_°C_per_s": "1.5e+12", "log10_rate_constant_per_s": {"rev-vdW-DF2": [13.0, 13.1, 13.1], "r²SCAN+rVV10": [12.8, 12.8, 12.7], "optB88-vdW": [11.9, 12.0, 12.1], "RPBE": [10.5, 10.8, 11.1], "range": [2.5, 2.3, 2.0], "range_without_RPBE": [1.1, 1.1, 1.0]}}, "from_the_gas": {"about": "Of an ideal gas that is trapped at every collision, and then either leaves or takes this step, on 15 sites a nm².", "collisions_per_site_and_s_at_10_Pa": [5300.0, 4900.0, 4500.0], "log10_chance_per_collision": {"rev-vdW-DF2": [0.0, 0.0, 0.0], "r²SCAN+rVV10": [0.0, 0.0, 0.0], "optB88-vdW": [0.0, 0.0, 0.0], "RPBE": [0.0, 0.0, 0.0], "range": [0.0, 0.0, 0.0], "range_without_RPBE": [0.0, 0.0, 0.0]}}}, "in_rev-vdW-DF2": {"apart": {"MoH2Cp2*": "Mo to 7 Mo; C to 2 Mo (×2); C to 1 Mo (×7); H to 1 Mo; H to 2 Mo (×2)", "MoHCp2*": "Mo to 7 Mo; C to 1 Mo (×10); H to 1 Mo", "H*": "H to 2 Mo"}, "along_the_path": {"before": {"eV_against_the_top_on_the_structures_mesh": -0.01, "parting_Mo1–H22_Å": 2.05, "bonded": "Mo to 7 Mo; C to 1 Mo (×7); C to 2 Mo (×2); H to 1 Mo; H to 2 Mo (×2)"}, "top": {"eV_against_the_top_on_the_structures_mesh": 0.0, "parting_Mo1–H22_Å": 2.33, "bonded": "Mo to 7 Mo; C to 1 Mo (×7); C to 2 Mo (×2); H to 1 Mo; H to 2 Mo (×2)"}, "after": {"eV_against_the_top_on_the_structures_mesh": -0.06, "parting_Mo1–H22_Å": 3.08, "bonded": "Mo to 7 Mo; C to 1 Mo (×7); C to 2 Mo (×2); H to 1 Mo; H to 2 Mo (×2)"}}, "at_the_top": {"bonds_to_the_slab_Å": {"Mo1–Mo(s)": [2.52, 2.65, 2.73, 2.79, 3.04, 3.06, 3.07], "C2–Mo(s)": [2.38], "C4–Mo(s)": [2.55], "C8–Mo(s)": [2.53, 2.56], "C10–Mo(s)": [2.23, 2.37], "H11–Mo(s)": [2.08], "C12–Mo(s)": [2.31], "C14–Mo(s)": [2.38], "C16–Mo(s)": [2.44], "C18–Mo(s)": [2.44], "C20–Mo(s)": [2.36], "H22–Mo(s)": [1.91, 1.93], "H23–Mo(s)": [1.94, 2.0]}, "own_bonds_Å": {"Mo1–C4": 2.6, "C2–C4": 1.44, "Mo1–C6": 2.2, "C4–C6": 1.45, "Mo1–C8": 2.66, "C6–C8": 1.46, "C2–C10": 1.48, "C8–C10": 1.48, "Mo1–C12": 2.56, "C12–C14": 1.44, "C14–C16": 1.41, "C16–C18": 1.43, "C12–C20": 1.44, "C18–C20": 1.42, "Mo1–H23": 2.07}, "bader_charge_e": -1.83, "bader_charges_e": {"Mo1": 0.55, "C2": -0.18, "C4": -0.18, "C6": -0.21, "C8": -0.25, "C10": -0.32, "C12": -0.23, "C14": -0.12, "C16": -0.12, "C18": -0.13, "C20": -0.12}, "work_function_eV": {"clean": 4.27, "with_it": 3.71}, "d_band_centre_of_the_bonded_atoms_when_clean_eV": -0.16, "largest_move_of_a_slab_atom_Å": 0.38, "wavenumbers_cm-1": "204i 56 91 101 125 148 155 169 181 193 229 237 254 291 298 355 560 567 567 595 630 667 706 738 746 751 760 765 781 799 826 846 852 855 864 889 911 951 970 975 984 1012 1021 1025 1056 1091 1102 1137 1203 1207 1211 1232 1272 1306 1320 1326 1348 1383 1390 2519 2883 3013 3060 3060 3077 3085 3100 3142 3143", "structure_Å": "Mo1 0.00 0.00 0.95; C2 1.73 -2.69 1.86; H3 1.83 -3.77 1.98; C4 0.78 -1.89 2.57; H5 -0.01 -2.30 3.20; C6 1.27 -0.52 2.68; H7 1.12 0.13 3.54; C8 2.47 -0.46 1.84; H9 3.24 0.32 2.01; C10 2.89 -1.84 1.49; H11 3.90 -2.13 1.95; C12 -1.77 0.93 2.56; H13 -0.96 0.34 3.02; C14 -1.79 2.36 2.46; H15 -0.94 3.03 2.60; C16 -3.12 2.75 2.19; H17 -3.47 3.78 2.11; C18 -3.94 1.58 2.14; H19 -5.02 1.56 2.06; C20 -3.11 0.45 2.37; H21 -3.44 -0.59 2.45; H22 -1.53 -1.76 1.07; H23 0.72 1.93 1.11; Mo(s) -0.02 0.04 -1.56; Mo(s) 2.32 -1.28 -0.58; Mo(s) 0.03 2.63 -0.64; Mo(s) -2.24 -1.27 -0.65; Mo(s) -0.01 -2.55 0.24; Mo(s) -2.29 1.36 0.36; Mo(s) 2.27 1.36 0.09; Mo(s) 4.61 -2.62 0.06"}}, "notes": ["Whatever has over nine atoms other than H is in a wider cell than the rest. Each energy is taken against its own cell's clean slab.", "In rev-vdW-DF2 the top lies below the reactants or the products, so the barrier is only the rise to the higher of those."], "doubts": ["Some of these results are doubtful; see the notes after them."], "notes_on_the_results": {"doubts": ["MoH2Cp2* has a ring that lies on the slab, and holds its Mo by only one carbon, so it's well on the way to splitting.", "MoHCp2* has a ring that lies on the slab, and holds its Mo by only one carbon, so it's well on the way to splitting.", "On PET-MAD the molecule broke as it landed in 13 of 112 tries, so it probably also has a faster way to split than this one."]}, "run_times": ["a search for a fragment's poses with the learned potential PET-MAD (131 atoms): 1,818 s on 16 vCPUs (Intel Xeon).", "a search for a step's saddles with the learned potential PET-MAD, 2 runs (131 atoms): 1,287 to 1,881 s each on 16 vCPUs (AMD EPYC, Intel Xeon).", "rev-vdW-DF2 search for a saddle and its ends in our DFT code, with the learned potential PET-MAD choosing the steps, 2 runs (131 atoms): 837 to 2,640 s each on 16 vCPUs (AMD EPYC).", "rev-vdW-DF2 relaxation of a slab in our DFT code (108 atoms): 110 s on 16 vCPUs (AMD EPYC).", "rev-vdW-DF2 single point on a slab in our DFT code, with a search for lower electronic states, 3 runs (108 to 131 atoms): 54 to 741 s each on 16 vCPUs (AMD EPYC).", "r²SCAN+rVV10 single point on a slab in our DFT code, with a search for lower electronic states, 2 runs (108 to 131 atoms): 330 s each on 16 vCPUs (AMD EPYC, Intel Xeon).", "optB88-vdW single point on a slab in our DFT code, with a search for lower electronic states, 2 runs (108 to 131 atoms): 64 to 124 s each on 16 vCPUs (AMD EPYC).", "RPBE single point on a slab in our DFT code, with a search for lower electronic states, 2 runs (108 to 131 atoms): 56 to 70 s each on 16 vCPUs (AMD EPYC).", "searches for saddles and their ends with a learned potential, and not DFT (131 atoms): 42 s on one shared H100.", "rev-vdW-DF2 force constants of an adsorbate by finite differences in our DFT code, 4 runs (131 atoms): 1,355 to 5,218 s each on 16 vCPUs (AMD EPYC, Intel Xeon)."]}